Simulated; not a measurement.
{"formula": "Hf2Ru3In", "space_group": "P4/mmm", "property": "relaxed structure and formation energy", "method": {"name": "r²SCAN", "program": "dft", "known_error": "On alloys and other crystals with few anions or none in our tests, it missed measured formation enthalpies by 0.05 eV per atom and volumes by 1.5% on average. Its competing phases and elements may have used any of our builds. Put on one zero, their energies agreed within 0.13 meV per atom in nine of ten, but about one magnetic run in fifty ended in another state."}, "notes": ["A learned potential took the relaxation's first steps, and DFT finished it. No distortion of lower symmetry was looked for, except any that an order of spins or orbitals brings, so the crystal may be unstable against one.", "The values with spin–orbit coupling rest on a further run, with no atom moved. All the others leave it out.", "The hull is built from a list of measured and predicted phases of these elements, in the same method. Most of those were relaxed by a learned potential and then loosely by DFT, which in a few left the potential's cell as it was.", "In our tests the cohesive energies of 22 transition metals missed by 0.4 eV per atom on average, and a compound carries its elements' errors in proportion.", "The states at the Fermi level are averaged over about 0.1 eV.", "A label such as Ru1 counts that element's sites, in the structure's order.", "The formation energy is relative to hcp Hf, hcp Ru and tetragonal In.", "Our list of phases has no other structure of this formula, so none was compared."], "values": {"formation_energy_eV_per_atom": -0.637, "energy_above_hull_meV_per_atom": 16, "cohesive_energy_eV_per_atom": 6.31, "band_gap_eV": 0.0, "states_at_fermi_level_per_eV_per_atom": 0.35, "unenhanced_sommerfeld_coefficient_mJ_per_K2_per_mol_of_atoms": 0.83, "density_g_per_cm3": 12.85, "volume_Å3_per_atom": 16.7, "magnetic_order": "none", "formation_energy_with_spin_orbit_eV_per_atom": -0.645, "band_gap_with_spin_orbit_eV": 0.0, "states_at_fermi_level_with_spin_orbit_per_eV_per_atom": 0.36, "dimensions_of_bonding": 3, "is_polar": false, "nearest_neighbours_Å": {"Hf–Ru": 2.75, "Ru–In": 2.81}, "neighbours": {"Hf": "8 Ru (4 at 2.75 and 4 at 2.81 Å), 1 In at 3.17 Å and 5 Hf (4 at 3.23 and 1 at 3.26 Å)", "Ru1": "8 Hf at 2.81 Å and 6 Ru (2 at 3.16 and 4 at 3.23 Å)", "Ru2": "4 Hf at 2.75 Å, 4 In at 2.81 Å and 6 Ru (1 at 3.16, 4 at 3.23 and 1 at 3.28 Å)", "In": "8 Ru at 2.81 Å, 2 Hf at 3.17 Å and 4 In at 3.23 Å"}, "lowest_mixture_of_other_formulas": [{"formula": "Hf3Ru4In", "space_group": "R-3m", "share_of_atoms": 0.889, "formation_energy_eV_per_atom": -0.714, "structure_is_from": "Alexandria"}, {"formula": "RuIn3", "space_group": "P4_2/mnm", "share_of_atoms": 0.074, "formation_energy_eV_per_atom": -0.243, "structure_is_from": "the Materials Project"}, {"formula": "Ru", "share_of_atoms": 0.037}], "energy_above_that_mixture_meV_per_atom": 16}, "structure": {"cell": {"a": 3.231, "c": 9.595}, "sites": [["Hf", "2g", 0, 0, 0.1701], ["Ru", "1c", 0.5, 0.5, 0], ["Ru", "2h", 0.5, 0.5, 0.329], ["In", "1b", 0, 0, 0.5]], "relaxed_in": "r²SCAN", "before_relaxation": {"source": "a calculated one from the Alexandria database", "space_group": "P4/mmm", "cell": {"a": 3.248, "c": 9.658}, "sites": [["Hf", "2g", 0, 0, 0.1702], ["Ru", "1c", 0.5, 0.5, 0], ["Ru", "2h", 0.5, 0.5, 0.3276], ["In", "1b", 0, 0, 0.5]]}}, "notes_on_the_results": {"notes": ["No lower state came from starting with parallel spins."]}, "run_times": {"relaxation_and_ground_state": ["The learned potential PET-MAD, first guess at the structure, which DFT may not use (6 atoms): 11 s on 4 vCPUs (Intel Xeon).", "r²SCAN single point, 5 runs (6 atoms): from 6 s (324 k-points, light settings) to 17 s (864 k-points) on 4 vCPUs (AMD EPYC), summing to 57 s.", "r²SCAN relaxation (6 atoms, 384 k-points, 5 steps): 18 s on 4 vCPUs (AMD EPYC).", "r²SCAN relaxation (6 atoms, 864 k-points, 3 steps): 5 s on 16 vCPUs (AMD EPYC).", "r²SCAN single point with band energies (6 atoms, 432 k-points, bands at 211 k-points): 23 s on 4 vCPUs (AMD EPYC).", "r²SCAN single point with density of states (6 atoms, 243 k-points, 1,944-point k-mesh for the density of states): 12 s on 4 vCPUs (AMD EPYC).", "r²SCAN+SOC single point with density of states (6 atoms, 243 k-points, 1,944-point k-mesh for the density of states): 18 s on 16 vCPUs (AMD EPYC).", "Together these used 14 vCPU-minutes."]}}